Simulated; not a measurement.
{"formula": "RbMnW2O8", "space_group": "C2/m", "property": "effective masses", "method": {"name": "r²SCAN+U without spin–orbit coupling or phonons, as the bare bands' conductivity masses, averaged over each edge's carriers at 300 K", "program": "The DFT code and BoltzTraP2 26.3.1"}, "notes": ["A carrier's mass is the harmonic mean over directions.", "The distance to the next band is the least at one k-point, among the states within 0.1 eV of the edge.", "The masses are averaged over magnetic domains.", "The moments are held in their order, which a real crystal may have lost at 300 K. Another order, even of nearly the same energy, can halve or double a heavy mass.", "Values are capped at 50 mₑ. A heavier mass is only rough, and the interpolation's noise can make it far too light.", "These masses can depend strongly on the U, and with the same U two codes differed by a quarter in one of our tests. Real carriers in such a crystal may hop as small polarons, which are left out.", "The remaining notes are on the crystal's structure and ground state.", "In our tests on oxides, the gap in r²SCAN with a U missed measured ones by 0.5 eV on average, and was about as often too wide as too narrow.", "r²SCAN+U can choose the wrong magnetic order, or give one to a crystal that really has none."], "caution": "Some of these results are doubtful; see the notes after them.", "structure": {"cell": {"a": 10.09, "b": 5.652, "c": 7.447, "beta": 93.13}, "sites": [["Rb", "2a", 0, 0, 0], ["Mn", "2c", 0, 0, 0.5], ["W", "4i", 0.3395, 0, 0.2675], ["O", "4i", 0.177, 0, 0.3431], ["O", "4i", 0.33, 0, 0.0335], ["O", "8j", 0.072, 0.2369, 0.6598]], "relaxed_in": "r²SCAN+U (U = 1.7 eV on Mn and 3 eV on W)", "starting_structure": "a calculated one from the Open Quantum Materials Database"}, "values": {"electron_mass_mₑ": "over 50", "electron_masses_by_direction_mₑ": {"along b": 26, "along a": 48, "normal to the ab plane": "over 50"}, "electron_density_of_states_mass_mₑ": 21, "effective_density_of_conduction_states_at_300_K_per_cm3": 2.3e+21, "distance_to_the_next_conduction_band_of_its_spin_eV": 1.66, "hole_mass_mₑ": 7.1, "hole_masses_by_direction_mₑ": {"along a": 3.2, "along b": 9.4, "normal to the ab plane": "over 50"}, "hole_density_of_states_mass_mₑ": 10, "effective_density_of_valence_states_at_300_K_per_cm3": 8.1e+20, "distance_to_the_next_valence_band_of_its_spin_eV": 0.69}, "ground_state": {"method": "r²SCAN+U", "program": "dft", "energy_above_hull_meV_per_atom": 58, "magnetic_order": "antiferromagnetic"}, "notes_on_the_results": {"notes": ["Electrons: 26.5 mₑ along b, 48.2 along a and 1900 normal to the ab plane, with a harmonic mean of 51. Their density-of-states mass, with all bands and valleys, is 20.6 mₑ. At the edge's own wavevector, the next band of its spin lies 1.72 eV higher. Among the states within 0.1 eV of the edge, that vertical distance falls to about 1.66 eV.", "Holes: 3.16 mₑ along a, 9.43 along b and 2900 normal to the ab plane, with a harmonic mean of 7.10. Their density-of-states mass, with all bands and valleys, is 10.1 mₑ. At the edge's own wavevector, the next band of its spin lies 0.80 eV lower. Among the states within 0.1 eV of the edge, that vertical distance falls to about 0.69 eV.", "The gap of these bands, 1.93 eV, is well under HSE06's, 3.47, but HSE06 can overstate the gaps of such compounds, so either may be the nearer.", "The magnetic cell is twice as large as the crystal's primitive cell. That folds the bands, so the next band can be the same one, brought from another wavevector."], "on_the_method": {"known_error": "We have no test on magnets or on bands as narrow as its electrons' and holes', whose masses depend strongly on the functional and the U, and whose real carriers often hop as small polarons."}}, "run_times": {"this_property": ["r²SCAN+U single point with band energies, 5 runs (24 atoms, 90 k-points, spin-polarised): from 37 s (bands at 1 k-point) to 3.5 min (bands at 320 k-points) on 16 vCPUs (Intel Xeon), summing to 11 min.", "BoltzTraP2, band interpolation and Boltzmann transport (24 atoms, 4 bands, 280 irreducible k-points): 3 s on 4 vCPUs (Intel Xeon).", "Together these used 2.9 vCPU-hours."]}}